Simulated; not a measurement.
{"formula": "Y2Ir2Cu", "space_group": "Immm", "property": "phonon-limited electrical resistivity", "method": {"name": "Harmonic phonons and their coupling to the electrons by linear response in r²SCAN, without spin–orbit coupling, and then the Boltzmann equation, whose result our own script scales to the converged plasma energy", "program": "dft", "known_error": "In our tests it gave 0.35 to 1.6 times the measured resistivities of 37 compounds, and typically 0.85 times."}, "notes": ["The mesh of phonons stands for a supercell 12 Å wide. The electrons' smearing of 0.4 eV, with which the phonons were calculated, can hide a weak charge-density wave. For the sums over the Fermi surface, the phonons and their coupling were interpolated onto a much denser mesh.", "The resistivity that is given without an axis is the inverse of the conductivity's mean over directions, the mean free path is a mean too, and the plasma energy a root mean square.", "Spin–orbit coupling is left out, which may matter with Ir.", "In our tests on 20 superconductors, λ in r²SCAN was typically 1.5 times the value inferred from experiment."], "caution": "Some of these results are doubtful; see the notes after them.", "values": {"resistivity_300K_microohm_cm": 34, "resistivity_by_axis_300K_microohm_cm": {"a": 35, "b": 33, "c": 34}, "resistivity_rise_300K_percent_per_K": 0.35, "resistivity_77K_microohm_cm": 6.9, "resistivity_of_8nm_wire_along_best_of_three_axes_300K_microohm_cm": 45, "current_weighted_mean_free_path_300K_nm": 5.3, "drude_lifetime_300K_fs": 9.1, "electronic_thermal_conductivity_by_wiedemann_franz_300K_W_per_m_K": 21, "plasma_energy_eV": 4.0, "plasma_energy_by_axis_eV": {"a": 3.9, "b": 4.2, "c": 3.8}, "root_mean_square_fermi_speed_1e6_m_per_s": 0.45, "states_of_both_spins_at_fermi_level_per_eV_per_atom": 0.57, "electron_phonon_coupling_lambda": 0.47, "transport_electron_phonon_coupling": 0.49, "phonon_energy_below_which_half_of_the_transport_coupling_lies_meV": 10, "phonon_energy_below_which_half_of_the_resistivity_at_77K_lies_meV": 9.8}, "structure": {"cell": {"a": 4.189, "b": 5.681, "c": 8.195}, "sites": [["Y", "4i", 0, 0, 0.2944], ["Ir", "4g", 0, 0.2707, 0], ["Cu", "2b", 0, 0.5, 0.5]], "relaxed_in": "r²SCAN", "starting_structure": "a calculated one from the Alexandria database"}, "ground_state": {"method": "r²SCAN", "program": "dft", "energy_above_hull_meV_per_atom": 0, "magnetic_order": "none"}, "notes_on_the_results": {"notes": ["In μΩ cm, the resistivity is 1207 times the transport coupling, λ_tr, over the square of the plasma energy in eV, times 0.98 for how fully 300 K excites the phonons, and times 0.94 for the rest: the current favours the states that scatter least, and the bands change within kT of the Fermi level. The rise with temperature and the value at 77 K are by Ziman's formula, which at 77 K lay 10 to 80% above the full Boltzmann equation in our tests.", "The wire is a square one along b, the best of three directions at right angles, whose walls scatter every electron diffusely. Wires in other directions may differ: in our two tests on cubic metals, they gave up to 7% more in NiAl, and about twice as much in ReO₃.", "The mean free path isn't scaled to the converged plasma energy, and its convergence with the mesh for the Fermi surface wasn't checked. With an eighth of the points on the mesh for the Fermi surface, the resistivity comes out within 1%, and the wire's differs by under 1%. The full mesh's density of states is within 3% of the converged one. The phonons' own mesh wasn't refined. At q = (0, 0.5, 0.5) and q = (0.5, 0, 0.5) in the reciprocal axes of the cell that is given, where a distortion would double the primitive cell, the phonons are merely interpolated, so an instability there could be missed."]}, "run_times": {"this_property": ["r²SCAN single point, 2 runs (5 atoms): 11 s (96 k-points) and 27 s (864 k-points) on 4 vCPUs (Intel Xeon).", "r²SCAN relaxation (5 atoms, 576 k-points, 3 steps): 11 s on 16 vCPUs (Intel Xeon).", "r²SCAN DFPT electron–phonon coupling with its ground state, Boltzmann resistivity and Eliashberg equations (5 atoms, 432 k-points, 16-point q-mesh, 8,192-point fine k- and q-mesh): 39 min on 60 vCPUs (AMD EPYC).", "Together these used 39 vCPU-hours."]}}